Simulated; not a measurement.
{"formula": "La2Mn2C2N", "space_group": "C2/m", "property": "magnetic ordering temperature, exchange couplings and magnons", "method": {"name": "r²SCAN linear response, with a classical Monte Carlo", "program": "The DFT code and UppASD 6.0.2"}, "notes": ["The spins are turned slightly, with all the electrons free to relax, and the energy is mapped on E = −Σ J e·e over pairs of unit vectors, so a positive J favours parallel spins.", "The model leaves out anisotropy, which can hold a collinear order against a small gain.", "The Curie–Weiss temperature is much rougher than an ordering temperature, and can have the wrong sign where couplings compete.", "A coupling's neighbours are the number of such pairs that an atom of its first site has, on average.", "The remaining notes are on the crystal's structure and ground state.", "r²SCAN can give a metal moments that are too large, or that the real one lacks, and can choose the wrong order."], "caution": "Some of these results are doubtful; see the notes after them.", "structure": {"cell": {"a": 10.56, "b": 3.47, "c": 6.523, "beta": 121.95}, "sites": [["La", "4i", 0.4339, 0, 0.6707], ["Mn", "4i", 0.2002, 0, 0.081], ["C", "4i", 0.1958, 0, 0.7577], ["N", "2a", 0, 0, 0]], "relaxed_in": "r²SCAN", "starting_structure": "a calculated one from the Alexandria database"}, "values": {"neel_temperature_K": null, "mean_field_temperature_K": null, "curie_weiss_temperature_K": -239, "model_keeps_the_order": false, "magnon_bandwidth_meV": null, "mean_spins_with_what_they_induce_μB": {"Mn": 2.48}, "chief_couplings": [{"pair": "Mn–Mn", "distance_Å": 2.53, "neighbours": 2, "spins": "opposed", "J_meV": -48.4}, {"pair": "Mn–Mn", "distance_Å": 3.47, "neighbours": 2, "spins": "parallel", "J_meV": 52.0}, {"pair": "Mn–Mn", "distance_Å": 3.78, "neighbours": 1, "spins": "opposed", "J_meV": -20.2}, {"pair": "Mn–Mn", "distance_Å": 5.13, "neighbours": 2, "spins": "opposed", "J_meV": 3.9}, {"pair": "Mn–Mn", "distance_Å": 5.77, "neighbours": 1, "spins": "opposed", "J_meV": 21.7}, {"pair": "Mn–Mn", "distance_Å": 6.08, "neighbours": 4, "spins": "parallel", "J_meV": 3.3}, {"pair": "Mn–Mn", "distance_Å": 10.41, "neighbours": 2, "spins": "parallel", "J_meV": -9.1}]}, "ground_state": {"method": "r²SCAN", "program": "dft", "energy_above_hull_meV_per_atom": 117, "magnetic_order": "antiferromagnetic"}, "notes_on_the_results": {"notes": ["In this calculation it is a metal.", "All of one atom's couplings add up to: Mn +197 meV. In such a sum each counts as positive where it favours this order. The model fades them out between 12 and 24 Å, and each sum is of the faded ones, though the chief couplings are given whole. In the model, parallel spins lie 129 meV per spin above this order, with the structure held.", "Cooled in UppASD, the model ends in a spiral or canted state, 15 meV per spin below this order. That gain is 13.3% of the cooled state's energy. In that state the Mn–Mn pairs at 5.77 Å that are opposed in this order have a mean cosine of +0.68, and the Mn–Mn pairs at 6.08 Å that are parallel in this order have a mean cosine of −0.50.", "In a classical Monte Carlo (UppASD) the cooled state orders at 447 K, against 877 K in mean field. Since that state isn't the collinear order that was calculated, neither of its temperatures is given as a value. Couplings from small turns may not hold so far from the calculated order, so they suggest only that turning some spins would lower it.", "The response is on a k-mesh of 1,080 points, with a smearing of 0.1 eV.", "A metal's distant couplings converge slowly. In our test on 142 metals of up to 16 atoms, by the force theorem, a k-mesh 1.5 times as fine, with the couplings faded out by 36 Å, changed the mean-field temperature by a median 1%. It changed those stiffnesses and magnon speeds that we would give as values by a median 3%, and one in ten by over 14%, and it reversed the order's stability against small turns in 9 of the metals."]}, "run_times": {"this_property": ["r²SCAN single point (7 atoms, 144 k-points, spin-polarised, light settings): 14 s on 4 vCPUs (AMD EPYC).", "r²SCAN single point with exchange couplings (7 atoms, 1,080 k-points, spin-polarised): 8.2 min on 16 vCPUs (Intel Xeon).", "UppASD, classical Heisenberg Monte Carlo temperature scan with the model's ground state (2 spins and 1,154 couplings per cell, supercells of some thousands of spins): 5.9 min on 4 vCPUs (AMD EPYC).", "Together these used 2.6 vCPU-hours."]}}